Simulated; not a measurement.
{"formula": "K2Ag4Se3", "space_group": "C2/m", "property": "Bader charges", "method": {"name": "r²SCAN, with Bader's analysis of the density", "program": "our DFT code", "known_error": "In our tests on over 100 crystals, our DFT code's and VASP's mean charges of an element differed by 0.01 e in the median, and by about 0.3 e at most, in perchlorates, where our DFT code's match a calculation with all the electrons."}, "notes": ["Sites are numbered by element in the order of the structure's list, and are given only where an element's atoms differ by 0.05 e or more.", "A Bader charge is not an oxidation state: in a salt it's usually smaller, and in an alloy it also counts how the atoms share the space.", "Our own script averages the atoms' charges, and gives any maximum of the density on a bond between two like atoms of a non-metal or metalloid to those atoms.", "The remaining notes are on the crystal's structure and ground state.", "r²SCAN puts Cu's and Ag's filled d levels too high, so such a compound's gap is typically 0.6 to 1.1 eV too narrow, and can close."], "structure": {"cell": {"a": 18.041, "b": 4.433, "c": 11.891, "beta": 108.21}, "sites": [["K", "4i", 0.1641, 0, 0.3384], ["K", "4i", 0.3142, 0, 0.1577], ["Ag", "4i", 0.084, 0, 0.5799], ["Ag", "4i", 0.0879, 0, 0.0167], ["Ag", "4i", 0.4812, 0, 0.8709], ["Ag", "4i", 0.4908, 0, 0.6223], ["Se", "4i", 0.0338, 0, 0.7769], ["Se", "4i", 0.3372, 0, 0.8839], ["Se", "4i", 0.3537, 0, 0.4592]], "relaxed_in": "r²SCAN", "starting_structure": "a measured one from the Crystallography Open Database"}, "values": {"mean_charges_e": {"K": 0.81, "Ag": 0.23, "Se": -0.85}, "charges_of_unlike_sites_e": {"Se1": -0.78, "Se2": -0.93, "Se3": -0.83}, "mean_basin_volumes_Å3": {"K": 21.7, "Ag": 20.4, "Se": 33.6}}, "ground_state": {"method": "r²SCAN", "program": "our DFT code", "energy_above_hull_meV_per_atom": 0, "magnetic_order": "none"}, "run_times": {"this_property": ["Our DFT code, r²SCAN single point with Bader charges (18 atoms, 96 k-points): 19 s on 16 vCPUs (AMD EPYC)."]}}